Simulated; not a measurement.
{"formula": "Sb2O3", "space_group": "Pccn", "property": "point defect", "of": {"defect": "N on O's site", "site": ["O", "8e", 0.152, 0.0592, 0.8567]}, "method": {"name": "HSE06 supercell at one k-point, with the atoms held where r²SCAN left them after a search in PBEsol, and corrected for its size", "program": "VASP 6.6.1, with our DFT code for the band gap and the permittivities, and pydefect 0.10.1 for the correction", "known_error": "Only two deep acceptors' levels were checked, which were 0.06 and 0.13 eV deeper than measured; it binds localised holes less deeply than our study in r²SCAN, by up to 2 eV in the widest gaps."}, "notes": ["VASP then ran HSE06 on four of the defect's structures and on the perfect cell, with the atoms held. Those are the states that were stable in r²SCAN or might become so, and the hybrid hasn't tested any other charge. The valence-band top is the perfect cell's highest level, moved by r²SCAN's step from its k-point to the true top, and the gap of 3.2 eV is HSE06's by our DFT code. These values leave out spin–orbit coupling, which hardly changes the ground state's gap.", "Only the nearest neighbours are listed, so longer bonds may be left out.", "The remaining notes are on the crystal's structure and ground state.", "The gap in r²SCAN is typically 20 to 30% too narrow, by our tests."], "caution": "Some of these results are doubtful; see the notes after them.", "values": {"host_band_gap_eV": 3.19, "stable_charges": [1, -1], "transition_levels": [{"charges": "+1/-1", "above_valence_band_eV": 0.71, "below_conduction_band_eV": 2.48}]}, "structure": {"cell": {"a": 5.029, "b": 12.519, "c": 5.438}, "sites": [["Sb", "8e", 0.0465, 0.1274, 0.1786], ["O", "4c", 0.25, 0.25, 0.0247], ["O", "8e", 0.152, 0.0592, 0.8567]], "relaxed_in": "r²SCAN", "starting_structure": "a measured one from the Crystallography Open Database"}, "ground_state": {"method": "r²SCAN", "program": "our DFT code", "energy_above_hull_meV_per_atom": 0, "magnetic_order": "none"}, "notes_on_the_results": {"notes": ["Charges from +1 to −1 were calculated, in a supercell of 80 atoms whose images lie 10.9 Å apart. There, at one mean-value k-point, away from Γ, VASP relaxed eleven defect structures with PBEsol, and then, with r²SCAN, the best at each charge that the defect held. A relaxation stops, often at its first step in the second functional, once it is predicted to gain under 4 meV more in the first or 8 meV in the second, and that gain is counted. One that runs out of steps may have up to 50 meV left. The size correction (after Kumagai and Oba) uses a static permittivity taken as 13 to over 200 by axis. In our DFT code's perturbation theory with r²SCAN a polar vibration is too near zero in frequency to fix the permittivity, and that vibration is taken as real and very soft. Of two sites it is on the one that is lowest at a charge of −1, by 0.18 eV in PBEsol. Its other charges were started only there, and on another site its levels may differ.", "As the Fermi level rises through the gap, the defect's charge goes from +1 to −1. (+1/−1) lies 0.71 eV above the valence-band top and 2.48 eV below the conduction-band bottom. It takes more than one electron at once (negative U), and there the charge 0 lies 0.21 eV higher.", "Counting from the valence-band top, the study from r²SCAN's energies, in the same gap, has (+1/0) at 0.58 eV; (0/−1) at 0.71 eV. That study's energy at a charge of 0 isn't plain r²SCAN's, whose self-interaction tends to spread a carrier. The trapped hole's energy is taken from its orbital, as calculated in the same structure without that carrier.", "At a charge of −1, it has 3 Sb at 2.02 to 2.12 Å, where O had 2 Sb at 1.99 to 2.02 Å. At a charge of +1, it has 3 Sb at 1.97 to 2.20 Å, where O had 2 Sb at 1.99 to 2.02 Å, and one O atom has moved 1.1 Å off its site.", "With self-interaction taken out, the study in r²SCAN traps a hole 0.71 eV from the valence-band top, at a charge of 0. Methods can differ by half an eV or more on such a carrier, even on one structure.", "HSE06 often makes so wide a gap too narrow, by a few tenths of an eV or, in the widest, by over 2 eV, so levels may lie further from one edge or both than is given, and one just inside the true gap may be missed.", "Another form of this crystal is 2 meV per atom lower, so this one may be unstable to a distortion that this supercell can't hold."]}, "run_times": {"this_property": ["Our DFT code, r²SCAN single point, 2 runs (20 atoms): 15 s (36 k-points) and 28 s (120 k-points) on 4 vCPUs (AMD EPYC).", "Our DFT code, HSE06 single point (20 atoms, 36 k-points): 77 s on 16 vCPUs (AMD EPYC).", "Our DFT code, r²SCAN single point with band energies (20 atoms, 64 k-points, bands at 4 k-points): 23 s on 4 vCPUs (AMD EPYC).", "Our DFT code, r²SCAN DFPT Γ-point phonons, permittivity and Born charges with their ground state (20 atoms, 48 k-points, further k-points of its own for the field's response): 67 s on 16 vCPUs (AMD EPYC).", "Our DFT code, r²SCAN DFPT Γ-point phonons with their ground state (20 atoms, 160 k-points): 1.9 min on 16 vCPUs (AMD EPYC).", "pydefect, finite-size charge corrections, 20 runs: 2 to 6 s each on 4 vCPUs, summing to 60 s.", "Its runs, timed or not, include those on the perfect crystal, and the semilocal search for the defect's structures."]}}